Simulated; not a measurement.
{"formula": "NaAlNb(PO4)3", "space_group": "R3c", "property": "refractive index and optical absorption", "method": {"name": "r²SCAN by independent particles, moved to HSE06's gap, without excitons, local fields, phonons or spin–orbit coupling", "program": "dft", "known_error": "In our tests on 54 crystals with direct gaps over 1.2 eV, it missed the refractive index measured below the gap by 3% on average, while Abbe numbers were about a quarter too high, and absorption near the edge was often only half the measured."}, "notes": ["The onsets share the error of HSE06's gap. In our tests on 35 oxides of early transition metals to which it gave over 4 eV, HSE06's gap was always wider than the measured one, mostly an edge of absorption, by 1.0 eV on average.", "The remaining notes are on the crystal's structure and ground state.", "In a wide-gap oxide of Ti, V, Nb, Ta, Mo or W, the gap in r²SCAN is typically 0 to 15% below the measured edge of absorption, by our tests."], "structure": {"cell": {"a": 8.508, "c": 21.783}, "sites": [["Na", "6a", 0, 0, -0.0015], ["Al", "6a", 0, 0, 0.1385], ["Nb", "6a", 0, 0, 0.3514], ["P", "18b", 0.0154, 0.2933, 0.2414], ["O", "18b", 0.0213, 0.1962, 0.9054], ["O", "18b", 0.0292, 0.1982, 0.1853], ["O", "18b", 0.1553, 0.4722, 0.967], ["O", "18b", 0.1795, 0.4788, 0.2491]], "relaxed_in": "r²SCAN", "starting_structure": "a calculated one from the Materials Project"}, "values": {"refractive_index_at_long_wavelengths": 1.72, "electronic_permittivity": 2.95, "refractive_index_at_589_nm": 1.75, "birefringence_at_long_wavelengths": 0.005, "birefringence_at_589_nm": 0.003, "abbe_number": 29, "onset_of_direct_absorption_at_1_per_μm_eV": 4.54, "onset_above_band_gap_eV": 0.22, "onset_of_direct_absorption_at_10_per_μm_eV": 4.87, "direct_absorption_at_589_nm_per_μm": 0, "efficiency_of_an_ideal_solar_cell_0.5_μm_thick_by_direct_absorption_percent": 0.0}, "ground_state": {"method": "r²SCAN", "program": "dft", "energy_above_hull_meV_per_atom": 0, "magnetic_order": "none"}, "notes_on_the_results": {"notes": ["Every transition is moved up by 1.11 eV, which makes the least direct gap 4.32 eV, as in HSE06. That is also its band gap.", "The transition across r²SCAN's least direct gap, at Γ, is forbidden or nearly so: its Kane energy 2|p|²/m is under 0.01 eV. The first transition at that point whose mean Kane energy is 1 eV or more lies 0.99 eV higher.", "The polarisations' onsets lie close together: their spread, from where one reaches 1 per μm to where all do, is 0.02 eV.", "Up to 11 eV, the mean ε₂, smoothed by 0.1 eV, has a peak of 3.5 at 5.5 eV."]}, "run_times": {"this_property": ["HSE06 single point with band energies (36 atoms, 16 k-points, bands at 2 k-points): 39 s on 16 vCPUs (Intel Xeon).", "r²SCAN single point with independent-particle optics (36 atoms, 50 k-points, 223 bands, k·p interpolation between the k-points): 2.0 min on 4 vCPUs (Intel Xeon).", "r²SCAN single point with independent-particle optics (36 atoms, 50 k-points, 1 k-point for the optics, 65 empty bands): 66 s on 4 vCPUs (Intel Xeon).", "Together these used 23 vCPU-minutes."]}}